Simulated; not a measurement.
{"material": "amorphous Si₇₄Al₂₆ oxide", "family": "silicate glasses and oxynitrides", "design": {"base": "Si", "second": "Al", "second_percent": 26, "third": null, "third_percent": 0, "fourth": null, "fourth_percent": 0, "nitrogen": 0}, "nominal_atomic_percent": {"Al": 9.06, "O": 65.16, "Si": 25.78}, "method": "One cell of this glass, which learned potentials quenched from the melt and DFT then relaxed. One cell's values scatter about the glass's. Springs kept the hot anions from pairing. So fast a quench leaves more disorder than a real glass has, and the composition may really crystallise or unmix. VASP then calculated the cells in r²SCAN+rVV10 at one k-point, without spin. A cell counts as relaxed if no force is over 0.15 eV/Å. A learned potential proposes how the ions follow a strain or a field, and directions in which it slides are pinned. That can leave one cell's modulus a fifth too high. The moduli are Voigt's averages, an upper bound. Neighbours are counted within 1.32 times the cation's usual distance to its three nearest anions, and their means are over the cations. The mean bond length averages each kind of bond's median. The formation energy is from the elements' crystals and molecules, whose runs had their own cutoff and k-meshes, with no correction. The electrons' responses are plain r²SCAN's. The spectrum is of independent electrons on a finer mesh, with the empty bands raised by HSE06's shift. Tauc's line is fitted where α is 30,000 to 200,000 per cm, and no gap is given where it ends well below the cells' lowest transitions. The index is at 633 nm, from ε∞ in a finite field, with that spectrum's dispersion.", "check_against_measurements": {"summary": "Against measurements on dense films and bulk glasses of oxides and oxynitrides, this method's mean error, and its root-mean-square error in a change, were: density 1% low and 5% (45 cases); Young's modulus 18% low and 21% (29 cases); index 1% high and 3% (34 cases); dielectric constant κ 3% low and 37% (76 cases); Tauc gap 13% low and 23% (31 cases, and 1 with no value). Over amorphous materials of all sorts, they were 1% high and 2% for 50 bond lengths, and 1% high and 13% for 53 coordination numbers. No formation energy or thermal conductivity was compared.", "properties": {"density": {"bar": "met", "least_change_taken_as_resolved": "12%"}, "Young's modulus": {"bar": "missed, with an error in a change of 21% (23% among films), against a bar of 11% and 64% for predicting no change", "least_change_taken_as_resolved": "26%"}, "refractive index": {"bar": "missed, with an error in a change of 4.1% among films, against a bar of 3.5% and 19% for predicting no change", "least_change_taken_as_resolved": "7%"}, "dielectric constant κ": {"bar": "missed, with an error in a change of 37% (45% among films), against a bar of 15% and 90% for predicting no change", "least_change_taken_as_resolved": "57%"}, "Tauc gap": {"bar": "missed, with an error in a change of 23%, against a bar of 9% and 39% for predicting no change", "least_change_taken_as_resolved": "26%"}, "mean bond length": {"bar": "missed, with an error in a change of 2.7% among films, against a bar of 2% and 22% for predicting no change", "least_change_taken_as_resolved": "4%"}, "mean coordination number": {"bar": "missed, with an error in a change of 13% (15% among films), against a bar of 10% and 69% for predicting no change", "least_change_taken_as_resolved": "17%"}}}, "atoms_in_the_cell": {"Al": 10, "O": 67, "Si": 26}, "density_g_per_cm3": 2.331, "youngs_modulus_gpa": 70.377, "mean_coordination": 4.028, "mean_bond_length_angstrom": 1.655, "formation_energy_ev_per_atom": -2.994, "bulk_modulus_gpa": 34.032, "shear_modulus_gpa": 30.457, "failures": [], "structure_from_the_learned_potential": {"cubic_cell_side_angstrom": 11.431, "positions_angstrom": {"Al": [[10.861, 10.069, 0.923], [9.373, 6.799, 3.963], [7.621, 4.662, 3.657], [6.796, 0.359, 6.08], [3.958, 0.398, 9.97], [7.83, 2.775, 1.05], [2.036, 10.143, 9.01], [0.412, 2.618, 5.976], [2.111, 9.925, 4.683], [6.645, 1.849, 8.928]], "O": [[10.296, 7.851, 9.4], [10.73, 5.501, 6.983], [6.56, 1.741, 0.499], [3.171, 0.021, 8.35], [1.344, 2.762, 4.584], [7.542, 0.932, 7.623], [7.663, 0.671, 9.955], [0.136, 8.513, 1.191], [10.332, 4.38, 1.558], [2.342, 5.695, 0.135], [7.609, 10.379, 5.578], [7.342, 9.437, 3.119], [0.974, 1.947, 9.101], [8.685, 5.621, 9.406], [8.212, 4.515, 7.146], [1.515, 6.843, 6.606], [0.081, 2.182, 2.434], [6.03, 5.042, 4.089], [1.609, 4.245, 2.299], [3.256, 8.748, 5.727], [6.235, 5.679, 8.494], [1.562, 4.148, 6.708], [3.629, 4.126, 4.772], [7.424, 10.581, 0.777], [7.869, 4.444, 0.59], [2.324, 8.627, 8.305], [8.125, 8.221, 10.252], [2.699, 1.327, 11.032], [6.858, 1.772, 5.078], [3.784, 6.039, 9.393], [2.645, 3.683, 10.024], [0.774, 11.232, 0.807], [9.689, 10.36, 2.172], [5.123, 0.179, 6.541], [9.575, 6.502, 0.234], [0.484, 1.113, 6.77], [9.973, 1.114, 8.612], [5.199, 1.17, 3.107], [4.692, 7.171, 7.104], [10.227, 3.163, 6.025], [4.12, 4.602, 7.28], [8.455, 5.914, 2.612], [7.367, 3.051, 2.85], [3.336, 2.201, 6.653], [10.926, 7.218, 3.469], [4.902, 1.607, 8.786], [3.437, 11.161, 1.614], [5.367, 11.2, 10.675], [2.777, 1.96, 2.59], [5.854, 8.536, 5.106], [8.837, 10.106, 8.504], [9.01, 5.157, 4.822], [9.999, 10.178, 10.831], [1.377, 9.173, 3.371], [1.082, 9.596, 6.105], [2.799, 10.4, 10.6], [0.479, 10.796, 8.829], [7.778, 0.583, 2.897], [7.194, 3.391, 9.263], [1.844, 6.856, 2.386], [0.469, 2.914, 0.002], [9.408, 2.082, 0.781], [4.07, 6.665, 4.558], [3.1, 11.281, 4.243], [8.403, 7.857, 4.892], [3.951, 5.27, 2.351], [1.223, 5.583, 8.962]], "Si": [[7.357, 9.055, 4.705], [7.57, 4.793, 8.605], [4.574, 7.76, 5.602], [2.43, 5.527, 1.765], [8.649, 0.245, 8.661], [3.182, 3.771, 6.273], [1.47, 2.801, 3.005], [6.723, 0.263, 11.332], [1.633, 2.501, 10.436], [0.658, 7.959, 2.601], [2.298, 11.271, 0.484], [8.128, 10.562, 2.258], [1.931, 8.417, 6.775], [9.384, 9.202, 9.76], [10.755, 2.843, 1.172], [2.479, 5.307, 10.011], [3.653, 0.654, 2.97], [0.12, 0.819, 8.295], [6.718, 1.619, 3.502], [4.711, 5.889, 8.076], [4.461, 5.251, 3.895], [9.069, 5.321, 1.178], [9.149, 6.939, 10.176], [4.108, 1.004, 7.404], [9.56, 4.574, 6.279], [0.871, 5.576, 7.373]]}}, "structure_relaxed_by_dft": {"cubic_cell_side_angstrom": 11.386, "positions_angstrom": {"Al": [[10.826, 10.037, 0.914], [9.318, 6.761, 3.965], [7.591, 4.633, 3.639], [6.805, 0.383, 6.063], [3.96, 0.359, 9.933], [7.752, 2.789, 0.997], [2.039, 10.071, 8.986], [0.412, 2.575, 5.943], [2.046, 9.912, 4.691], [6.625, 1.832, 8.928]], "O": [[10.313, 7.829, 9.354], [10.667, 5.447, 6.968], [6.509, 1.713, 0.465], [3.175, 11.362, 8.311], [1.336, 2.744, 4.553], [7.539, 0.965, 7.6], [7.663, 0.638, 9.918], [0.13, 8.468, 1.166], [10.27, 4.386, 1.491], [2.301, 5.717, 0.147], [7.605, 10.349, 5.563], [7.359, 9.364, 3.119], [1.055, 1.949, 9.032], [8.689, 5.596, 9.345], [8.159, 4.45, 7.115], [1.506, 6.78, 6.567], [0.026, 2.194, 2.417], [6.008, 5.018, 4.088], [1.578, 4.245, 2.283], [3.205, 8.725, 5.696], [6.219, 5.655, 8.466], [1.543, 4.101, 6.685], [3.613, 4.091, 4.75], [7.413, 10.514, 0.791], [7.791, 4.462, 0.562], [2.301, 8.556, 8.274], [8.104, 8.22, 10.114], [2.716, 1.302, 10.997], [6.847, 1.803, 5.065], [3.769, 6.042, 9.37], [2.68, 3.682, 10.037], [0.777, 11.196, 0.81], [9.686, 10.349, 2.182], [5.137, 0.174, 6.513], [9.488, 6.539, 0.233], [0.507, 1.067, 6.73], [9.979, 1.164, 8.607], [5.154, 1.19, 3.12], [4.678, 7.176, 7.087], [10.178, 3.104, 5.987], [4.093, 4.605, 7.254], [8.408, 5.897, 2.606], [7.322, 3.041, 2.805], [3.327, 2.182, 6.639], [10.859, 7.205, 3.459], [4.886, 1.585, 8.763], [3.439, 11.09, 1.636], [5.373, 11.097, 10.605], [2.727, 1.943, 2.529], [5.809, 8.542, 5.075], [8.891, 10.101, 8.403], [8.974, 5.108, 4.795], [9.954, 10.152, 10.785], [1.331, 9.187, 3.352], [1.011, 9.53, 6.093], [2.801, 10.331, 10.574], [0.492, 10.753, 8.833], [7.725, 0.566, 2.905], [7.184, 3.371, 9.274], [1.839, 6.849, 2.428], [0.462, 2.88, 11.363], [9.327, 2.092, 0.728], [4.045, 6.637, 4.559], [3.039, 11.274, 4.263], [8.353, 7.794, 4.93], [3.934, 5.254, 2.342], [1.21, 5.532, 8.938]], "Si": [[7.335, 9.014, 4.712], [7.548, 4.762, 8.581], [4.54, 7.755, 5.585], [2.412, 5.528, 1.77], [8.663, 0.277, 8.619], [3.166, 3.75, 6.256], [1.431, 2.794, 2.975], [6.715, 0.222, 11.28], [1.665, 2.487, 10.401], [0.641, 7.946, 2.596], [2.305, 11.208, 0.498], [8.12, 10.513, 2.268], [1.888, 8.361, 6.748], [9.393, 9.188, 9.67], [10.683, 2.839, 1.128], [2.472, 5.301, 9.99], [3.613, 0.66, 2.976], [0.162, 0.819, 8.268], [6.682, 1.626, 3.491], [4.694, 5.888, 8.053], [4.44, 5.229, 3.889], [8.997, 5.332, 1.153], [9.127, 6.933, 10.1], [4.1, 0.977, 7.374], [9.51, 4.513, 6.254], [0.855, 5.524, 7.35]]}}, "run_times": ["melt and quench on the learned potential PET-MAD-S 1.6 (with VASP's single points, to correct its pressure) (103 atoms): 8,175 s on 4 vCPUs (AMD EPYC).", "r²SCAN+rVV10 relaxation in VASP, 6 runs (98 to 103 atoms): 232 to 566 s each on 16 vCPUs (AMD EPYC, Intel Xeon).", "r²SCAN response to a field in VASP, 4 runs (98 to 103 atoms): 997 to 1,367 s each on 16 vCPUs (AMD EPYC, Intel Xeon).", "r²SCAN+rVV10 force constants in VASP, 4 runs (98 to 103 atoms): 367 to 574 s each on 16 vCPUs (AMD EPYC, Intel Xeon).", "r²SCAN+rVV10 elastic constants in VASP, 6 runs (98 to 103 atoms): 720 to 1,026 s each on 16 vCPUs (AMD EPYC, Intel Xeon).", "HSE06 levels in VASP, 4 runs (98 to 103 atoms): 103 to 165 s each on 16 vCPUs (AMD EPYC, Intel Xeon).", "r²SCAN optical spectrum in VASP, 4 runs (98 to 103 atoms): 355 to 696 s each on 16 vCPUs (AMD EPYC, Intel Xeon).", "melt and quench on the learned potential PET-MAD-S 1.6, 5 runs (98 to 103 atoms): 3,078 to 7,748 s each on 4 vCPUs (AMD EPYC, Intel Xeon).", "r²SCAN response to a field in VASP (again, by damped steps, as the Born charges had missed their sum rule), 3 runs (98 to 103 atoms): 985 to 2,773 s each on 16 vCPUs (AMD EPYC, Intel Xeon)."]}